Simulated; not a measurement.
{"material": "amorphous Si₉₄La₆ oxynitride with 48% N", "family": "silicate glasses and oxynitrides", "design": {"base": "Si", "second": "La", "second_percent": 6, "third": null, "third_percent": 0, "fourth": null, "fourth_percent": 0, "nitrogen": 48}, "nominal_atomic_percent": {"La": 2.32, "N": 29.46, "O": 31.91, "Si": 36.31}, "method": "One cell of this glass, which learned potentials quenched from the melt and DFT then relaxed. One cell's values scatter about the glass's. Springs kept the hot anions from pairing. So fast a quench leaves more disorder than a real glass has, and the composition may really crystallise or unmix. VASP then calculated the cells in r²SCAN+rVV10 at one k-point, without spin. A cell counts as relaxed if no force is over 0.15 eV/Å. A learned potential proposes how the ions follow a strain or a field, and directions in which it slides are pinned. That can leave one cell's modulus a fifth too high. The moduli are Voigt's averages, an upper bound. Neighbours are counted within 1.32 times the cation's usual distance to its three nearest anions, and their means are over the cations. The mean bond length averages each kind of bond's median. The formation energy is from the elements' crystals and molecules, whose runs had their own cutoff and k-meshes, with no correction. The electrons' responses are plain r²SCAN's. The spectrum is of independent electrons on a finer mesh, with the empty bands raised by HSE06's shift. Tauc's line is fitted where α is 30,000 to 200,000 per cm, and no gap is given where it ends well below the cells' lowest transitions. The index is at 633 nm, from ε∞ in a finite field, with that spectrum's dispersion.", "check_against_measurements": {"summary": "Against measurements on dense films and bulk glasses of oxides and oxynitrides, this method's mean error, and its root-mean-square error in a change, were: density 1% low and 5% (45 cases); Young's modulus 18% low and 21% (29 cases); index 1% high and 3% (34 cases); dielectric constant κ 3% low and 37% (76 cases); Tauc gap 13% low and 23% (31 cases, and 1 with no value). Over amorphous materials of all sorts, they were 1% high and 2% for 50 bond lengths, and 1% high and 13% for 53 coordination numbers. No formation energy or thermal conductivity was compared.", "properties": {"density": {"bar": "met", "least_change_taken_as_resolved": "12%"}, "Young's modulus": {"bar": "missed, with an error in a change of 21% (23% among films), against a bar of 11% and 64% for predicting no change", "least_change_taken_as_resolved": "26%"}, "refractive index": {"bar": "missed, with an error in a change of 4.1% among films, against a bar of 3.5% and 19% for predicting no change", "least_change_taken_as_resolved": "7%"}, "dielectric constant κ": {"bar": "missed, with an error in a change of 37% (45% among films), against a bar of 15% and 90% for predicting no change", "least_change_taken_as_resolved": "57%"}, "Tauc gap": {"bar": "missed, with an error in a change of 23%, against a bar of 9% and 39% for predicting no change", "least_change_taken_as_resolved": "26%"}, "mean bond length": {"bar": "missed, with an error in a change of 2.7% among films, against a bar of 2% and 22% for predicting no change", "least_change_taken_as_resolved": "4%"}, "mean coordination number": {"bar": "missed, with an error in a change of 13% (15% among films), against a bar of 10% and 69% for predicting no change", "least_change_taken_as_resolved": "17%"}}}, "atoms_in_the_cell": {"La": 2, "N": 30, "O": 32, "Si": 37}, "density_g_per_cm3": 2.911, "youngs_modulus_gpa": 134.932, "mean_coordination": 4.128, "mean_bond_length_angstrom": 1.767, "formation_energy_ev_per_atom": -1.978, "static_dielectric_constant": 6.723, "refractive_index": 1.768, "tauc_gap_ev": 5.126, "bulk_modulus_gpa": 89.764, "shear_modulus_gpa": 53.996, "electronic_dielectric_constant": 3.068, "hse06_gap_between_levels_at_gamma_ev": 4.155, "failures": [], "structure_from_the_learned_potential": {"cubic_cell_side_angstrom": 10.877, "positions_angstrom": {"La": [[2.769, 1.996, 1.536], [5.451, 7.129, 0.769]], "N": [[8.736, 4.911, 9.19], [6.304, 7.439, 4.845], [0.147, 8.219, 4.005], [7.291, 1.262, 3.414], [0.122, 10.681, 5.273], [3.994, 3.516, 0.035], [10.181, 5.136, 3.889], [6.811, 9.431, 3.093], [5.064, 1.788, 4.921], [9.621, 4.841, 1.011], [7.556, 4.915, 4.882], [0.486, 2.946, 10.614], [9.393, 10.328, 3.059], [5.678, 6.062, 2.768], [5.799, 1.298, 10.315], [3.801, 6.347, 9.973], [2.013, 7.626, 8.769], [1.568, 10.192, 7.755], [2.123, 8.046, 0.711], [2.002, 1.997, 8.337], [9.524, 6.285, 6.652], [0.889, 9.704, 1.808], [1.101, 3.856, 2.173], [3.123, 3.67, 6.12], [5.2, 9.526, 0.835], [1.628, 5.352, 10.794], [8.695, 8.802, 5.317], [6.722, 4.246, 10.594], [9.165, 3.872, 6.49], [2.325, 0.948, 5.414]], "O": [[7.67, 8.167, 7.593], [3.935, 0.167, 8.692], [5.457, 2.576, 1.895], [6.424, 10.271, 5.551], [10.37, 8.551, 7.521], [10.247, 0.612, 0.711], [0.676, 1.153, 2.952], [6.632, 4.533, 7.553], [6.112, 0.676, 7.533], [4.345, 8.46, 3.192], [4.891, 8.222, 8.251], [2.224, 8.823, 5.596], [7.614, 10.815, 0.959], [0.24, 4.18, 8.166], [8.659, 2.541, 10.855], [3.802, 6.165, 7.153], [10.756, 6.974, 1.75], [2.177, 7.242, 3.253], [8.267, 6.56, 2.831], [0.256, 9.179, 9.93], [1.638, 6.176, 5.624], [7.267, 2.249, 6.087], [10.282, 1.568, 8.957], [2.062, 0.01, 10.42], [3.036, 2.749, 3.57], [6.742, 9.487, 9.639], [3.937, 5.997, 4.663], [4.635, 2.632, 8.166], [4.616, 0.34, 2.797], [2.761, 4.41, 8.633], [6.611, 6.688, 9.368], [0.402, 2.815, 4.786]], "Si": [[1.038, 8.022, 2.32], [6.31, 10.521, 0.022], [4.874, 7.064, 3.904], [8.5, 4.158, 10.759], [9.681, 5.942, 2.37], [0.4, 3.909, 3.614], [0.815, 1.223, 4.603], [1.529, 7.582, 4.731], [5.699, 1.593, 3.259], [9.217, 5.167, 5.337], [7.786, 10.781, 2.617], [9.692, 4.872, 7.755], [6.26, 0.983, 5.915], [9.061, 7.943, 6.769], [7.464, 3.811, 6.263], [1.662, 10.318, 6.044], [10.003, 9.49, 4.447], [2.356, 0.378, 8.806], [1.385, 9.503, 0.205], [10.662, 0.017, 2.148], [6.477, 8.229, 8.649], [3.659, 7.145, 8.403], [3.162, 3.143, 7.756], [2.148, 6.919, 10.386], [0.46, 4.372, 0.705], [5.581, 2.927, 0.265], [3.096, 5.423, 5.899], [7.004, 6.142, 3.829], [5.202, 9.7, 2.51], [7.024, 5.099, 9.035], [0.795, 8.819, 8.431], [3.442, 2.274, 5.036], [5.183, 1.199, 8.709], [7.042, 8.988, 4.749], [0.579, 2.761, 8.877], [3.155, 4.722, 10.168], [10.053, 1.807, 10.569]]}}, "structure_relaxed_by_dft": {"cubic_cell_side_angstrom": 10.866, "positions_angstrom": {"La": [[2.757, 2.001, 1.549], [5.526, 7.155, 0.74]], "N": [[8.716, 4.902, 9.171], [6.287, 7.416, 4.831], [0.152, 8.219, 4.005], [7.281, 1.284, 3.364], [0.129, 10.671, 5.278], [3.979, 3.495, 0.026], [10.164, 5.133, 3.878], [6.801, 9.434, 3.098], [5.071, 1.786, 4.936], [9.608, 4.844, 1.005], [7.53, 4.876, 4.856], [0.477, 2.964, 10.59], [9.384, 10.337, 3.067], [5.647, 6.073, 2.738], [5.794, 1.292, 10.319], [3.818, 6.353, 9.962], [2.022, 7.624, 8.757], [1.574, 10.186, 7.752], [2.112, 8.048, 0.711], [2.0, 2.005, 8.325], [9.491, 6.278, 6.635], [0.88, 9.699, 1.809], [1.094, 3.848, 2.17], [3.126, 3.676, 6.12], [5.177, 9.532, 0.854], [1.645, 5.358, 10.803], [8.679, 8.79, 5.305], [6.709, 4.236, 10.579], [9.158, 3.859, 6.474], [2.337, 0.948, 5.421]], "O": [[7.686, 8.179, 7.6], [3.934, 0.165, 8.699], [5.425, 2.586, 1.904], [6.399, 10.248, 5.553], [10.382, 8.543, 7.489], [10.261, 0.638, 0.726], [0.704, 1.148, 2.968], [6.623, 4.466, 7.532], [6.126, 0.664, 7.555], [4.324, 8.483, 3.232], [4.889, 8.231, 8.22], [2.237, 8.813, 5.59], [7.627, 10.766, 0.943], [0.242, 4.19, 8.143], [8.648, 2.537, 10.846], [3.826, 6.168, 7.135], [10.736, 6.977, 1.751], [2.173, 7.216, 3.245], [8.239, 6.551, 2.822], [0.249, 9.169, 9.917], [1.633, 6.176, 5.636], [7.304, 2.194, 6.059], [10.272, 1.565, 8.938], [2.048, 0.028, 10.418], [3.046, 2.749, 3.578], [6.725, 9.423, 9.671], [3.932, 5.977, 4.652], [4.632, 2.622, 8.147], [4.599, 0.352, 2.819], [2.77, 4.421, 8.628], [6.581, 6.653, 9.309], [0.4, 2.814, 4.794]], "Si": [[1.042, 8.018, 2.312], [6.297, 10.505, 0.033], [4.846, 7.062, 3.891], [8.49, 4.155, 10.747], [9.663, 5.937, 2.364], [0.399, 3.906, 3.616], [0.822, 1.225, 4.621], [1.528, 7.572, 4.727], [5.684, 1.607, 3.263], [9.192, 5.154, 5.32], [7.783, 10.774, 2.606], [9.675, 4.871, 7.738], [6.247, 0.964, 5.936], [9.06, 7.937, 6.753], [7.467, 3.765, 6.236], [1.672, 10.306, 6.044], [9.992, 9.486, 4.448], [2.35, 0.388, 8.801], [1.374, 9.502, 0.21], [10.658, 0.029, 2.16], [6.471, 8.208, 8.623], [3.661, 7.144, 8.387], [3.159, 3.152, 7.753], [2.165, 6.92, 10.382], [0.464, 4.385, 0.705], [5.562, 2.923, 0.269], [3.093, 5.42, 5.897], [6.97, 6.113, 3.811], [5.184, 9.699, 2.527], [7.006, 5.06, 9.008], [0.803, 8.812, 8.419], [3.447, 2.278, 5.046], [5.18, 1.199, 8.716], [7.025, 8.964, 4.749], [0.575, 2.769, 8.857], [3.163, 4.728, 10.167], [10.046, 1.812, 10.551]]}}, "run_times": ["melt and quench on the learned potential PET-MAD-S 1.6 (with VASP's single points, to correct its pressure), 6 runs (96 to 101 atoms): 4,641 to 5,703 s each on 4 vCPUs (AMD EPYC, Intel Xeon).", "r²SCAN+rVV10 relaxation in VASP, 6 runs (96 to 101 atoms): 159 to 452 s each on 16 vCPUs (AMD EPYC, Intel Xeon).", "r²SCAN response to a field in VASP, 4 runs (96 to 101 atoms): 710 to 1,481 s each on 16 vCPUs (AMD EPYC, Intel Xeon).", "r²SCAN+rVV10 force constants in VASP, 4 runs (96 to 101 atoms): 312 to 474 s each on 16 vCPUs (AMD EPYC, Intel Xeon).", "r²SCAN+rVV10 elastic constants in VASP, 6 runs (96 to 101 atoms): 694 to 1,317 s each on 16 vCPUs (AMD EPYC, Intel Xeon).", "HSE06 levels in VASP, 4 runs (96 to 101 atoms): 138 to 175 s each on 16 vCPUs (AMD EPYC, Intel Xeon).", "r²SCAN optical spectrum in VASP, 4 runs (96 to 101 atoms): 496 to 744 s each on 16 vCPUs (AMD EPYC, Intel Xeon)."]}